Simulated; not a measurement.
{"formula": "YbZr2H7", "space_group": "I4mm", "property": "Bader charges", "method": {"name": "r²SCAN, with Bader's analysis of the density", "program": "our DFT code", "known_error": "In our tests on over 100 crystals, our DFT code's and VASP's mean charges of an element differed by 0.01 e in the median, and by about 0.3 e at most, in perchlorates, where our DFT code's match a calculation with all the electrons."}, "notes": ["Sites are numbered by element in the order of the structure's list, and are given only where an element's atoms differ by 0.05 e or more.", "A Bader charge is not an oxidation state: in a salt it's usually smaller, and in an alloy it also counts how the atoms share the space.", "Our own script averages the atoms' charges, and gives any maximum of the density on a bond between two like atoms of a non-metal or metalloid to those atoms.", "Electrons between the atoms, as in an electride, count as an atom's unless the density has a maximum there.", "The values leave out spin–orbit coupling.", "The remaining notes are on the crystal's structure and ground state.", "r²SCAN binds trivalent Yb too weakly, by about 0.6 eV for each Yb atom beyond its usual error, and divalent YbCl₂ by 0.4, in our tests against measurement. It also puts Yb's filled 4f levels too high, which narrows the gap of a compound of divalent Yb or closes it."], "caution": "The crystal's structure or ground state is in some doubt; see the notes after the results.", "values": {"mean_charges_e": {"Yb": 1.52, "Zr": 1.73, "H": -0.71}, "charges_of_unlike_sites_e": {"Zr1": 1.68, "Zr2": 1.78, "H1": -0.58, "H2": -0.67, "H3": -0.82, "H4": -0.71}, "mean_basin_volumes_Å3": {"Yb": 14.0, "Zr": 13.9, "H": 6.7}}, "structure": {"cell": {"a": 3.425, "c": 15.163}, "sites": [["Yb", "2a", 0, 0, 0], ["Zr", "2a", 0, 0, 0.3265], ["Zr", "2a", 0, 0, 0.6667], ["H", "2a", 0, 0, 0.5193], ["H", "4b", 0, 0.5, 0.0987], ["H", "4b", 0, 0.5, 0.2481], ["H", "4b", 0, 0.5, 0.4032]], "relaxed_in": "r²SCAN", "starting_structure": "a guess, made by putting other elements into another crystal's structure, and relaxing or resizing it with learned potentials"}, "ground_state": {"method": "r²SCAN", "program": "our DFT code", "energy_above_hull_meV_per_atom": 0, "magnetic_order": "none"}, "notes_on_the_results": {"notes": ["The remaining notes are on the crystal's structure and ground state.", "Spin–orbit coupling takes the ground state's density of states at the Fermi level from 0.10 to 0.60 per eV per atom. So large a change may come from a sharp peak, and is then unreliable."]}, "run_times": {"this_property": ["Our DFT code, r²SCAN single point with Bader charges (10 atoms, 1,125 k-points): 13 s on 4 vCPUs (AMD EPYC)."]}}